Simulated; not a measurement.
{"series": "Reductive elimination of H–OMe from MH3(OMe), in the gas", "what_changes": "the central atom, M", "about": "These values are gathered from the members' own records, and the series may have further members that aren't given here. A pair of members is compared in the methods that have both. The methods disagree on it if two put it in opposite orders, each by more than any stated margin, and it's otherwise too close to tell if one is within that margin. Signs are counted likewise. A percentage is null where the mean size is within the margin. Agreement between methods doesn't show that they're right.", "quantities": [{"quantity": "the reaction's enthalpy at 298 K, in kJ/mol", "methods_and_checks": ["Single points, in Gaussian bases, on PBE0-D3(BJ) structures, with shared vibrational and spin–orbit terms. CCSD(T) is in a triple-zeta basis, with MP2's correction to quadruple zeta. A member may never have been made. The check that follows covers only the members that are marked as within it. On 16 measured enthalpies of reductive elimination (of H2, CH4, SiH4 or a halogen, mostly from groups 13 and 14), ωB97M-V is off by a mean of 11 kJ/mol (3.7%), and passes the marks that were set beforehand."], "members": [{"member": "SiH3(OMe)", "ωB97M-V": 308.7, "PBE0-D3(BJ)": 316.4, "r²SCAN-D4": 331.2, "ωB97M(2)": 314.3, "CCSD(T)": 312.2}, {"member": "GeH3(OMe)", "ωB97M-V": 163.1, "PBE0-D3(BJ)": 173.0, "r²SCAN-D4": 186.8, "ωB97M(2)": 176.2, "CCSD(T)": 169.7}, {"member": "SnH3(OMe)", "ωB97M-V": 91.1, "PBE0-D3(BJ)": 91.6, "r²SCAN-D4": 103.6, "ωB97M(2)": 96.3, "CCSD(T)": 87.5}], "agreement": {"margin": 4.0, "all methods": {"on_each_member's_sign": {"agree": 3, "disagree": 0}, "on_each_pair's_order": {"agree": 3, "disagree": 0}}, "PBE0-D3(BJ) against ωB97M-V": {"on_each_member's_sign": {"agree": 3, "disagree": 0}, "on_each_pair's_order": {"agree": 3, "disagree": 0}, "mean_difference": 6.03, "mean_absolute_difference_as_percent_of_the_mean_size": 3.2, "mean_absolute_difference_in_changes_between_members_as_percent_of_their_mean_size": 4.3}, "r²SCAN-D4 against ωB97M-V": {"on_each_member's_sign": {"agree": 3, "disagree": 0}, "on_each_pair's_order": {"agree": 3, "disagree": 0}, "mean_difference": 19.6, "mean_absolute_difference_as_percent_of_the_mean_size": 10.4, "mean_absolute_difference_in_changes_between_members_as_percent_of_their_mean_size": 5.1}, "ωB97M(2) against ωB97M-V": {"on_each_member's_sign": {"agree": 3, "disagree": 0}, "on_each_pair's_order": {"agree": 3, "disagree": 0}, "mean_difference": 7.97, "mean_absolute_difference_as_percent_of_the_mean_size": 4.2, "mean_absolute_difference_in_changes_between_members_as_percent_of_their_mean_size": 3.6}, "CCSD(T) against ωB97M-V": {"on_each_member's_sign": {"agree": 3, "disagree": 0}, "on_each_pair's_order": {"agree": 3, "disagree": 0}, "mean_difference": 2.17, "mean_absolute_difference_as_percent_of_the_mean_size": 2.4, "mean_absolute_difference_in_changes_between_members_as_percent_of_their_mean_size": 4.7}}}, {"quantity": "the saddle point's enthalpy over the separate reactants at 298 K, in kJ/mol", "methods_and_checks": ["Single points, in Gaussian bases, on PBE0-D3(BJ) structures, with shared vibrational and spin–orbit terms. CCSD(T) is in a triple-zeta basis, with MP2's correction to quadruple zeta. A member may never have been made. The check that follows covers only the members that are marked as within it. A check on 9 measured activation energies (of β-hydride elimination from alkyls of B, Al and Ga, and of the decay of SiH4, Si2H6 and GeH4) missed its marks, as only 5 gave a saddle in PBE0. With ωB97M-V added for such saddles, 9 of the same cases give one, and ωB97M-V is off by a mean of 10 kJ/mol (6.3%), and most on Si2H6, whose saddle lies under its products. Its changes between like molecules are 83% off, and too few are clear for a verdict."], "members": [{"member": "SiH3(OMe)", "ωB97M-V": 315.5, "PBE0-D3(BJ)": 303.8, "r²SCAN-D4": 300.2, "ωB97M(2)": 320.6, "CCSD(T)": 320.1}, {"member": "GeH3(OMe)", "ωB97M-V": 233.5, "PBE0-D3(BJ)": 223.4, "r²SCAN-D4": 214.1, "ωB97M(2)": 237.4, "CCSD(T)": 232.9}, {"member": "SnH3(OMe)", "ωB97M-V": 198.5, "PBE0-D3(BJ)": 183.9, "r²SCAN-D4": 173.2, "ωB97M(2)": 197.7, "CCSD(T)": 191.2}], "agreement": {"margin": 4.0, "all methods": {"on_each_member's_sign": {"agree": 3, "disagree": 0}, "on_each_pair's_order": {"agree": 3, "disagree": 0}}, "PBE0-D3(BJ) against ωB97M-V": {"on_each_member's_sign": {"agree": 3, "disagree": 0}, "on_each_pair's_order": {"agree": 3, "disagree": 0}, "mean_difference": -12.1, "mean_absolute_difference_as_percent_of_the_mean_size": 4.9, "mean_absolute_difference_in_changes_between_members_as_percent_of_their_mean_size": 3.8}, "r²SCAN-D4 against ωB97M-V": {"on_each_member's_sign": {"agree": 3, "disagree": 0}, "on_each_pair's_order": {"agree": 3, "disagree": 0}, "mean_difference": -20.0, "mean_absolute_difference_as_percent_of_the_mean_size": 8.0, "mean_absolute_difference_in_changes_between_members_as_percent_of_their_mean_size": 8.5}, "ωB97M(2) against ωB97M-V": {"on_each_member's_sign": {"agree": 3, "disagree": 0}, "on_each_pair's_order": {"agree": 3, "disagree": 0}, "mean_difference": 2.73, "mean_absolute_difference_as_percent_of_the_mean_size": 1.3, "mean_absolute_difference_in_changes_between_members_as_percent_of_their_mean_size": 5.0}, "CCSD(T) against ωB97M-V": {"on_each_member's_sign": {"agree": 3, "disagree": 0}, "on_each_pair's_order": {"agree": 3, "disagree": 0}, "mean_difference": -1.1, "mean_absolute_difference_as_percent_of_the_mean_size": 1.7, "mean_absolute_difference_in_changes_between_members_as_percent_of_their_mean_size": 10.2}}}]}